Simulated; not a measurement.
{"formula": "Dy2Fe12P7", "space_group": "Pm", "property": "electric field gradients and quadrupole couplings", "method": {"name": "r²SCAN", "program": "our DFT code", "known_error": "In our tests on 74 crystals, none a known magnet or with a U, 83 quadrupole couplings lay typically 10% from the measured ones, but small ones can be far off, and in four salts with nearly degenerate d orbitals Fe's Mössbauer splittings were mostly 1.6 to 3 times too large."}, "notes": ["The gradients are for atoms at rest. Vzz is the tensor's principal value of largest size. A site's number counts its element's sites in the structure's order.", "The gradients are those of the magnetic state, whose order, uneven filling of the orbitals or slight distortion can give a site a gradient or an asymmetry that the structure's symmetry forbids. Where it makes a site's atoms differ, the largest is given.", "In our tests on five metals of lanthanides with 4f in the core, each relaxed in both codes, our DFT code's and VASP's gradients at atoms other than the lanthanide and Pt differed by up to a quarter, and small ones and their asymmetries by more.", "The remaining notes are on the crystal's structure and ground state.", "Dy is calculated as trivalent, with its 4f electrons held in the core, so their moment and levels are left out. Its PAW file is pslibrary's, regenerated with an added f projector that was set by agreement with VASP.", "r²SCAN puts the magnetic metals Cr, Fe and Co too low in energy beside many of their compounds, so one that has been made can seem unstable, most of all where that element is among its competing phases.", "r²SCAN can give a metal moments that are too large, or that the real one lacks, and can choose the wrong order."], "caution": "Some of these results are doubtful; see the notes after them.", "values": {"sites": {"Dy1": {"Vzz_1e21_V_per_m2": null}, "Dy2": {"Vzz_1e21_V_per_m2": null}, "Fe1": {"Vzz_1e21_V_per_m2": -2.52, "asymmetry": 0.9, "Vzz_axis": "at 51° to its shortest bond (to P)"}, "Fe2": {"Vzz_1e21_V_per_m2": -2.71, "asymmetry": 0.13, "Vzz_axis": "along c"}, "Fe3": {"Vzz_1e21_V_per_m2": -1.26, "asymmetry": 0.71, "Vzz_axis": "at 26° to its shortest bond (to P)"}, "Fe4": {"Vzz_1e21_V_per_m2": 2.79, "asymmetry": 0.53, "Vzz_axis": "along b"}, "Fe5": {"Vzz_1e21_V_per_m2": -1.2, "asymmetry": 0.92, "Vzz_axis": "at 16° to its shortest bond (to P)"}, "Fe6": {"Vzz_1e21_V_per_m2": -3.29, "asymmetry": 0.11, "Vzz_axis": "at 28° to its shortest bond (to P)"}, "Fe7": {"Vzz_1e21_V_per_m2": -1.68, "asymmetry": 0.97}, "Fe8": {"Vzz_1e21_V_per_m2": 2.87, "asymmetry": 0.32, "Vzz_axis": "along b"}, "Fe9": {"Vzz_1e21_V_per_m2": -4.71, "asymmetry": 0.69, "Vzz_axis": "towards a neighbouring P"}, "Fe10": {"Vzz_1e21_V_per_m2": 2.71, "asymmetry": 0.71, "Vzz_axis": "at 89° to its shortest bond (to P)"}, "Fe11": {"Vzz_1e21_V_per_m2": 2.25, "asymmetry": 0.74, "Vzz_axis": "along b"}, "Fe12": {"Vzz_1e21_V_per_m2": -4.59, "asymmetry": 0.39, "Vzz_axis": "towards a neighbouring P"}, "P1": {"Vzz_1e21_V_per_m2": 1.56, "asymmetry": 0.88}, "P2": {"Vzz_1e21_V_per_m2": -3.02, "asymmetry": 0.64}, "P3": {"Vzz_1e21_V_per_m2": 1.41, "asymmetry": 0.88}, "P4": {"Vzz_1e21_V_per_m2": 3.04, "asymmetry": 0.32}, "P5": {"Vzz_1e21_V_per_m2": 0.9, "asymmetry": 0.34}, "P6": {"Vzz_1e21_V_per_m2": 0.93, "asymmetry": 0.62}, "P7": {"Vzz_1e21_V_per_m2": -0.58, "asymmetry": 0.71}}}, "structure": {"cell": {"a": 9.249, "b": 3.56, "c": 9.404, "beta": 119.4}, "sites": [["Dy", "1a", 0, 0, 0], ["Dy", "1b", 0.3293, 0.5, 0.6616], ["Fe", "1a", 0.0895, 0, 0.7091], ["Fe", "1a", 0.2842, 0, 0.3764], ["Fe", "1a", 0.3984, 0, 0.1699], ["Fe", "1a", 0.6078, 0, 0.8974], ["Fe", "1a", 0.7854, 0, 0.6094], ["Fe", "1a", 0.823, 0, 0.217], ["Fe", "1b", 0.0515, 0.5, 0.2848], ["Fe", "1b", 0.2321, 0.5, 0.9422], ["Fe", "1b", 0.5334, 0.5, 0.424], ["Fe", "1b", 0.5773, 0.5, 0.1314], ["Fe", "1b", 0.7071, 0.5, 0.764], ["Fe", "1b", 0.8881, 0.5, 0.472], ["P", "1a", 0.075, 0, 0.4559], ["P", "1a", 0.3725, 0, 0.9196], ["P", "1a", 0.539, 0, 0.617], ["P", "1a", 0.6678, 0, 0.3397], ["P", "1b", 0.2606, 0.5, 0.2022], ["P", "1b", 0.7817, 0.5, 0.0412], ["P", "1b", 0.9541, 0.5, 0.752]], "relaxed_in": "r²SCAN", "starting_structure": "a calculated one from the Materials Project"}, "ground_state": {"method": "r²SCAN", "program": "our DFT code", "energy_above_hull_meV_per_atom": 29, "magnetic_order_without_4f_moments": "ferrimagnetic", "kind_of_order_is_decided_in_this_method": false}, "notes_on_the_results": {"notes": ["In 10²¹ V/m², Vzz comes out as −1.73 (asymmetry 0.15) at Dy1 and +1.39 (asymmetry 0.46) at Dy2. That isn't given as a value, since the 4f electrons are frozen as a round shell, which leaves out their own gradient.", "By Löwdin's projections, Fe12's d orbitals hold 6.71 electrons, and dxy + dx²−y² − (dxz + dyz)/2 − dz² is −0.15, with z along the axis of Vzz; Fe6's d orbitals hold 6.92 electrons, and dxy + dx²−y² − (dxz + dyz)/2 − dz² is −0.12, with z along the axis of Vzz; Fe9's d orbitals hold 6.77 electrons, and dxy + dx²−y² − (dxz + dyz)/2 − dz² is −0.15, with z along the axis of Vzz. These counts move charge from anions to cations, so they compare only between sites with like neighbours, and to about 0.03 electron. A positive imbalance makes Vzz more positive, but uneven p orbitals, which aren't counted, often outweigh it.", "At P1, P2, P3, P4, P5, P6 and P7, a coarser mesh of k-points may change the gradient by up to a quarter, or by 0.04 × 10²¹ V/m² where it is small.", "Where the asymmetry is near 1, Vzz's sign and axis say little.", "The remaining notes are on the crystal's structure and ground state.", "The crystal's relaxation began in space group P-6 with 21 atoms in the primitive cell, and didn't keep that symmetry.", "A non-collinear magnetic order, of which none was calculated, is likely to be lower."]}, "run_times": {"this_property": ["Our DFT code, r²SCAN single point with electric field gradients, 2 runs (21 atoms, spin-polarised): 4.0 min (320 k-points) and 8.4 min (704 k-points) on 16 vCPUs (AMD EPYC).", "Our DFT code, r²SCAN single point (21 atoms, 504 k-points, spin-polarised): 6.7 min on 16 vCPUs (AMD EPYC).", "Together these used 5.1 vCPU-hours."]}}